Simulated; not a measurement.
{"formula": "Ce5Si3", "space_group": "P6_3/mcm", "property": "relaxed structure and formation energy", "method": {"name": "r²SCAN", "program": "dft", "known_error": "On alloys and other crystals with few anions or none in our tests, it missed measured formation enthalpies by 0.05 eV per atom and volumes by 1.5% on average. Its competing phases and elements may have used any of our builds. Put on one zero, their energies agreed within 0.13 meV per atom in nine of ten, but about one magnetic run in fifty ended in another state."}, "notes": ["The hull is built from a list of measured and predicted phases of these elements, in the same method. Most of those were relaxed by a learned potential and then loosely by DFT, which in a few left the potential's cell as it was.", "The states at the Fermi level are averaged over about 0.1 eV.", "A label such as Ce1 counts that element's sites, in the structure's order.", "The formation energy is relative to fcc Ce and diamond Si.", "A real form can lie above another if it is made at high pressure or temperature. DFT can also misrank two forms, as r²SCAN puts rutile above anatase, and hcp Co above bcc.", "r²SCAN leaves the 4f electron of trivalent Ce at the Fermi level, which can make an insulator a metal. A partly filled 4f shell has several states in r²SCAN, and a calculation can end in one that is up to 0.1 eV per atom above the lowest.", "r²SCAN can give a metal moments that are too large, or that the real one lacks, and can choose the wrong order.", "The moment on Ce is the spin alone, without the orbital moment, which opposes the spin and is usually larger."], "structure": {"cell": {"a": 8.953, "c": 6.308}, "sites": [["Ce", "4d", "1/3", "2/3", 0], ["Ce", "6g", 0.2761, 0, 0.25], ["Si", "6g", 0.6258, 0, 0.25]], "relaxed_in": "r²SCAN", "before_relaxation": {"source": "a calculated one from the Materials Project", "space_group": "P6_3/mcm", "cell": {"a": 8.849, "c": 5.972}, "sites": [["Ce", "4d", "1/3", "2/3", 0], ["Ce", "6g", 0.2611, 0, 0.25], ["Si", "6g", 0.6164, 0, 0.25]]}}, "values": {"formation_energy_eV_per_atom": -0.603, "energy_above_hull_meV_per_atom": 30, "cohesive_energy_eV_per_atom": 4.84, "band_gap_eV": 0.0, "states_at_fermi_level_per_eV_per_atom": 1.13, "unenhanced_sommerfeld_coefficient_mJ_per_K2_per_mol_of_atoms": 2.67, "density_g_per_cm3": 5.95, "volume_Å3_per_atom": 27.37, "magnetic_order": "ferromagnetic", "kind_of_order_is_decided_in_this_method": true, "net_moment_μB_per_formula_unit": 7.82, "dimensions_of_bonding": 3, "is_polar": false, "nearest_neighbours_Å": {"Ce–Si": 3.01, "Ce–Ce": 3.15}, "neighbours": {"Ce1": "8 Ce (2 at 3.15 and 6 at 3.63 Å) and 6 Si at 3.23 Å", "Ce2": "5 Si (2 at 3.01, 1 at 3.13 and 2 at 3.27 Å) and 4 Ce at 3.63 Å", "Si": "9 Ce at 3.01 to 3.27 Å"}, "shortest_distances_of_other_pairs_Å": {"Si–Si": 3.88}, "lowest_mixture_of_other_formulas": [{"formula": "Ce2Si", "space_group": "Pnma", "share_of_atoms": 0.625, "formation_energy_eV_per_atom": -0.549, "structure_is_from": "Alexandria"}, {"formula": "Ce5Si4", "space_group": "P4_12_12", "share_of_atoms": 0.375, "formation_energy_eV_per_atom": -0.711, "structure_is_from": "the Materials Project"}], "energy_above_that_mixture_meV_per_atom": 7}, "measured": ["Measured on Ce5Si3 (I4/mcm): Sommerfeld coefficient 156 mJ/(K²·mol of atoms) (per Ce atom, low-temperature value).", "Measured on Ce5Si3 (Cr5B3 type, I4/mcm): band gap 0 eV (a metal, no gap).", "Measured on Ce5Si3 (I4/mcm): density 6.079 g/cm³ (X-ray)."], "notes_on_the_results": {"notes": ["DFT reaches this structure both by itself and after a learned potential has taken the relaxation's first steps. No distortion of lower symmetry was looked for, except any that an order of spins or orbitals brings, so the crystal may be unstable against one.", "The crystal lies 30 meV per atom above another structure of this formula, one from the Materials Project in space group I4/mcm. That structure has a formation energy of −0.633 eV per atom and 25.0 Å³ per atom, and is listed with 16 atoms in its primitive cell. On its own mesh of k-points, that structure's gap is zero in r²SCAN. The Materials Project or the COD lists a sample in that space group.", "The relaxed crystal is itself among the listed phases, one from the Materials Project, and the Materials Project or the COD lists a sample in its space group."]}, "run_times": {"relaxation_and_ground_state": ["r²SCAN single point, 2 runs (16 atoms, 36 k-points, spin-polarised): 87 s to 2.9 min each on 4 vCPUs.", "r²SCAN single point, 6 runs (16 atoms, spin-polarised): from 57 s to 19 min (both of those: 175 k-points, light settings) on 16 vCPUs, summing to 40 min.", "r²SCAN single point (32 atoms, 144 k-points, spin-polarised, light settings): 90 min on 32 vCPUs (Intel Xeon).", "r²SCAN relaxation, 4 runs (16 atoms, spin-polarised): from 77 s (45 k-points, 4 steps) to 5.5 min (150 k-points, 4 steps) on 16 vCPUs (AMD EPYC), summing to 14 min.", "r²SCAN relaxation (16 atoms, 288 k-points, spin-polarised, 5 steps): 42 s on one H100 GPU.", "r²SCAN single point (16 atoms, 175 k-points, light settings): 23 s on 4 vCPUs (AMD EPYC).", "r²SCAN single point, 4 runs (16 atoms, spin-polarised, light settings): from 14 s to 49 s (both of those: 175 k-points) on 16 vCPUs, summing to 99 s.", "r²SCAN single point, with its SCF unconverged (32 atoms, 144 k-points, spin-polarised, light settings): 34 min on 16 vCPUs (AMD EPYC).", "r²SCAN relaxation (16 atoms, 288 k-points, spin-polarised, 2 steps): 28 s on 16 vCPUs (AMD EPYC).", "r²SCAN single point with band energies (16 atoms, 288 k-points, bands at 78 k-points, spin-polarised): 42 s on 16 vCPUs (AMD EPYC).", "Together these used 72 vCPU-hours and 42 s of an H100."]}}